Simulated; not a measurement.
{"formula": "Zn2TeSe", "space_group": "R3m", "property": "self-trapping of a carrier as a small polaron", "of": {"carrier": "electron"}, "method": {"name": "r²SCAN+rVV10 supercell at one k-point, searched from several distortions in PBEsol, with the carrier's self-interaction avoided by taking its energy from an orbital of the distorted, neutral cell and its forces from a run with a twentieth of it", "program": "VASP 6.6.1, with our DFT code for the permittivities", "known_error": "In 34 cases in oxides and halides, of which only three were free holes, it agreed with measurement on whether a carrier traps itself."}, "notes": ["A starting distortion around a single atom was calculated for Zn, and for no other element.", "The values leave out spin–orbit coupling.", "The remaining notes are on the crystal's structure and ground state.", "Without spin–orbit coupling, a narrow gap in r²SCAN+rVV10 of a compound of Sb, Te, Hg or Tl can be too wide as well as too narrow.", "With spin–orbit coupling a gap in r²SCAN+rVV10 is usually too narrow, so it needn't be nearer the real one than the gap without."], "caution": "The crystal's structure or ground state is in some doubt; see the notes after the results.", "values": {"trapping_energy_eV": 0.0}, "structure": {"cell": {"a": 4.151, "c": 20.311}, "sites": [["Zn", "3a", 0, 0, 0], ["Zn", "3a", 0, 0, 0.4894], ["Te", "3a", 0, 0, 0.6189], ["Se", "3a", 0, 0, 0.1201]], "relaxed_in": "r²SCAN+rVV10", "starting_structure": "a calculated one from the Materials Project"}, "ground_state": {"method": "r²SCAN+rVV10", "program": "our DFT code", "energy_above_hull_meV_per_atom": 31, "magnetic_order": "none"}, "notes_on_the_results": {"notes": ["The supercell has 48 atoms, and its images lie 11.0 Å apart. In that cell, at one mean-value k-point, away from Γ, VASP relaxed three starting distortions with PBEsol, in which none bound the electron, and then the likeliest of them with r²SCAN+rVV10. In r²SCAN+rVV10, at that k-point, the undistorted cell's lowest empty orbital is 49% on Zn, 42% on Se and 8% on Te, counting only what lies within spheres about the atoms, which would miss much of it if it is s-like.", "No self-trapped electron was found. From the likeliest starting structure it spread too far to count as localised in both functionals, even when the forces that it exerts on the atoms were artificially increased. So the trapping energy is given as 0. A large polaron, wider than the cell, isn't ruled out.", "The remaining notes are on the crystal's structure and ground state.", "Another structure of this formula, one from Alexandria in space group I-42d, lies 17 meV per atom below the crystal."]}, "run_times": {"this_property": ["Our DFT code, r²SCAN single point, 2 runs (4 atoms): 4 s (108 k-points) and 7 s (392 k-points) on 4 vCPUs.", "Our DFT code, r²SCAN single point with band energies, 2 runs (4 atoms, 108 k-points): 5 s (bands at 68 k-points) and 9 s (bands at 3 k-points) on 4 vCPUs.", "Our DFT code, r²SCAN DFPT Γ-point phonons, permittivity and Born charges with their ground state (4 atoms, 256 k-points, 864-point k-mesh for the density and further k-points of its own for the field's response): 2.5 min on 4 vCPUs (Intel Xeon Platinum 8488C)."]}}